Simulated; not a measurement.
{"formula": "ScAu2", "space_group": "I4/mmm", "property": "relaxed structure and ground state", "method": {"name": "PBEsol", "program": "VASP 6.6.1", "in_general": "The crystal is relaxed with density functional theory in VASP, a plane-wave PAW code, using PBEsol, a GGA functional, with spin. DFT starts from a learned potential's guess (PET-MAD or PET-OMat) where that lies near the starting structure, and from the starting structure too where the guess goes far. A few collinear magnetic orders are tried wherever a moment survives, and the relaxation keeps the starting symmetry unless such an order lowers it. All this is at 0 K, for perfectly ordered crystals, without zero-point energy, spin–orbit coupling, a Hubbard U or long-range dispersion forces. VASP gives the energies, forces and stresses, and our own optimiser moves the atoms and the cell, with the stress corrected for the finite cutoff."}, "values": {"volume_Å3_per_atom": 17.83, "density_g_per_cm3": 13.63, "formation_energy_eV_per_atom": -0.855, "band_gap_eV": 0.0, "magnetic_order": "none"}, "structure": {"cell": {"a": 3.509, "c": 8.689}, "sites": [["Sc", "2a", 0, 0, 0], ["Au", "4e", 0, 0, 0.3364]], "relaxed_in": "PBEsol", "starting_structure": "a calculated one from the Materials Project", "before_relaxation": {"space_group": "I4/mmm", "cell": {"a": 3.544, "c": 8.777}, "sites": [["Sc", "2a", 0, 0, 0], ["Au", "4e", 0, 0, 0.3369]]}}, "notes_on_the_results": {"notes": ["Relaxed ScAu₂: space group I4/mmm, 3 atoms in the primitive cell, 17.83 Å³ per atom, 13.63 g/cm³", "Neighbours: Sc has 10 Au (8 at 2.86 and 2 at 2.92 Å) and 4 Sc at 3.51 Å. Au has 5 Au (1 at 2.84 and 4 at 2.90 Å) and 5 Sc (4 at 2.86 and 1 at 2.92 Å).", "Formation energy: −0.855 eV per atom, from hcp Sc (space group P6_3/mmc) and fcc Au (space group Fm-3m).", "Magnetism: no moments. No lower state came from starting with parallel spins.", "Band gap (PBEsol): none, so it is a metal. The density of states at the Fermi level, averaged over about 0.1 eV, is 0.35 per eV per atom."]}, "run_times": {"this_calculation": ["VASP, PBEsol single point, 3 runs (3 atoms, light settings): from 18 s (512 k-points) to 45 s (75 k-points, spin-polarised) on 16 vCPUs (AMD EPYC), summing to 95 s.", "The learned potential PET-OMat, finite-difference Hessian to precondition DFT's relaxation, 2 runs (3 atoms): 7 to 8 s each on 4 vCPUs.", "VASP, PBEsol relaxation, 2 runs (3 atoms, 3 steps): 36 s (400 k-points) and 74 s (2,025 k-points) on 16 vCPUs (AMD EPYC).", "VASP, PBEsol single point with band energies (3 atoms, 864 k-points, bands at 184 k-points): 36 s on 16 vCPUs (AMD EPYC).", "Together these used 65 vCPU-minutes."]}}